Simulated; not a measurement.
{"formula": "RbInCl2F2", "space_group": "P4/mmm", "property": "Bader charges", "method": {"name": "r²SCAN+rVV10, with Bader's analysis of the density", "program": "our DFT code", "known_error": "In our tests on over 100 crystals, our DFT code's and VASP's mean charges of an element differed by 0.01 e in the median, and by about 0.3 e at most, in perchlorates, where our DFT code's match a calculation with all the electrons."}, "notes": ["A Bader charge is not an oxidation state: in a salt it's usually smaller, and in an alloy it also counts how the atoms share the space.", "Our own script averages the atoms' charges, and gives any maximum of the density on a bond between two like atoms of a non-metal or metalloid to those atoms.", "The remaining notes are on the crystal's structure and ground state.", "The gap of a halide in r²SCAN+rVV10 is typically 25 to 35% too narrow, by our tests."], "values": {"mean_charges_e": {"Rb": 0.88, "In": 2.09, "Cl": -0.71, "F": -0.78}, "mean_basin_volumes_Å3": {"Rb": 27.8, "In": 11.8, "Cl": 32.8, "F": 16.7}}, "structure": {"cell": {"a": 4.176, "c": 8.232}, "sites": [["Rb", "1a", 0, 0, 0], ["In", "1d", 0.5, 0.5, 0.5], ["Cl", "2h", 0.5, 0.5, 0.2005], ["F", "2e", 0, 0.5, 0.5]], "relaxed_in": "r²SCAN+rVV10", "starting_structure": "a calculated one, made by putting other elements into a structure from the Materials Project or the Crystallography Open Database and relaxing it with the learned potential PET-OMat"}, "ground_state": {"method": "r²SCAN+rVV10", "program": "our DFT code", "energy_above_hull_meV_per_atom": 19, "magnetic_order": "none"}, "notes_on_the_results": {"notes": ["The basins leave out 3% of the cell, where the density is under 0.001 electrons per bohr³."]}, "run_times": {"this_property": ["Our DFT code, r²SCAN+rVV10 single point with Bader charges (6 atoms, 294 k-points): 10 s on 4 vCPUs (Intel Xeon)."]}}